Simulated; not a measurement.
{"formula": "MnS", "space_group": "Fm-3m", "property": "relaxed structure and ground state", "method": {"name": "vdW-DF3-opt2", "program": "VASP 6.6.1", "in_general": "The crystal is relaxed with density functional theory in VASP, a plane-wave PAW code, using vdW-DF3-opt2, a nonlocal van der Waals functional, with spin. DFT starts from a learned potential's guess (PET-MAD or PET-OMat) where that lies near the starting structure, and from the starting structure too where the guess goes far. A few collinear magnetic orders are tried wherever a moment survives, and the relaxation keeps the starting symmetry unless such an order lowers it. All this is at 0 K, for perfectly ordered crystals, without zero-point energy, spin–orbit coupling or a Hubbard U. VASP gives the energies, forces and stresses, and our own optimiser moves the atoms and the cell, with the stress corrected for the finite cutoff.", "caveats": ["This functional's exchange is a GGA's, which makes a magnetic insulator's gap far too narrow, or closes it. In our test rev-vdW-DF2 gave NiCl₂ 1.0 eV, where HSE06 gave 4.2."]}, "notes": ["This functional's exchange is a GGA's, which makes a magnetic insulator's gap far too narrow, or closes it. In our test rev-vdW-DF2 gave NiCl₂ 1.0 eV, where HSE06 gave 4.2."], "structure": {"cell": {"a": 5.085}, "sites": [["Mn", "4a", 0, 0, 0], ["S", "4b", 0.5, 0.5, 0.5]], "relaxed_in": "vdW-DF3-opt2", "starting_structure": "a measured one from the Crystallography Open Database", "before_relaxation": {"space_group": "Fm-3m", "cell": {"a": 5.224}, "sites": [["Mn", "4a", 0, 0, 0], ["S", "4b", 0.5, 0.5, 0.5]]}}, "values": {"volume_Å3_per_atom": 16.44, "density_g_per_cm3": 4.39, "formation_energy_eV_per_atom": -0.574, "band_gap_eV": 0.5, "least_direct_gap_eV": 0.89, "magnetic_order": "antiferromagnetic", "net_spin_moment_μB_per_formula_unit": 0.0, "largest_atomic_spin_moment_μB": 4.02}, "measured": ["Measured at an unlisted temperature: a = 5.224 Å (Wyckoff, Crystal Structures, volume 1, 1963; COD 9008675). The relaxed volume is 7.8% smaller."], "notes_on_the_results": {"notes": ["Relaxed MnS: space group Fm-3m, 2 atoms in the primitive cell, 16.44 Å³ per atom, 4.39 g/cm³", "Neighbours: Mn has 6 S at 2.54 Å [MnS₆ octahedron]. S has 6 Mn at 2.54 Å. The shortest Mn–Mn distance is 3.60 Å.", "DFT ends in this structure both from the starting structure and from a learned potential's guess.", "Formation energy: −0.574 eV per atom, from antiferromagnetic fcc Mn (space group Fm-3m, not its usual form) and orthorhombic S₈ (space group Fddd).", "Magnetism: antiferromagnetic, with no net moment. Spins are opposed in half of the Mn–Mn pairs at 3.60 Å and in all at 5.09 Å. The spins form alternating (111) layers, 2.9 Å apart. The pairs that S bridges at over 140° are Mn–S–Mn at 5.09 Å (180°), all opposed. The moments within atomic spheres, whose radii are about 0.4 of each atom's shortest bond and so grow with it, are Mn ±4.02 μB.", "This is the lowest state found from five collinear starts. On the structure relaxed from parallel spins, rougher runs with fewer k-points give the states these energies in meV per Mn, by the share of Mn–Mn pairs that are opposed: this order (half at 3.55 Å and all at 5.03 Å), −93; 2/3 at 3.55 Å and 1/3 at 5.03 Å, −17.1; 1/4 at 3.55 Å and half at 5.03 Å, −15.1; 2/3 at 3.55 Å and none at 5.03 Å, −4.5; parallel, 0. With each relaxed and with the full k-points, this state lies 109 meV per Mn below parallel spins. In the list, the states at −17.1, −15.1, −4.5 and 0 are metals.", "This order strains the crystal by up to 0.6%, which is averaged out in the structure above.", "Band gap (vdW-DF3-opt2): 0.50 eV, indirect. The least direct gap is 0.89 eV. That is in the zone of the magnetic cell, which is twice as large as the crystal's primitive cell and folds its bands."]}, "run_times": {"this_calculation": ["VASP, vdW-DF3-opt2 single point, 10 runs (spin-polarised): from 13 s (2 atoms, 5×5×5 k-mesh, light settings) to 1.8 min (8 atoms, 432 k-points, light settings) on 16 vCPUs, summing to 9.0 min.", "The learned potential PET-OMat, finite-difference Hessian to precondition DFT's relaxation, 4 runs: from 7 s (4 atoms) to 9 s (2 atoms) on 4 vCPUs (Intel Xeon), summing to 33 s.", "VASP, vdW-DF3-opt2 relaxation, 4 runs (spin-polarised): from 64 s (2 atoms, 8×8×8 k-mesh, 5 steps) to 97 s (4 atoms, 196 k-points, 3 steps) on 16 vCPUs, summing to 5.5 min.", "VASP, vdW-DF3-opt2 single point with band energies (4 atoms, 320 k-points, bands at 216 k-points, spin-polarised): 80 s on 16 vCPUs (Intel Xeon).", "Together these used 4.3 vCPU-hours."]}}